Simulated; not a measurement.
{"series": "The cleavage of AlB2-type ZrB2", "what_changes": "the plane", "about": "These values are gathered from the members' own records, and the series may have further members that aren't given here. A pair of members is compared in the methods that have both. The methods disagree on it if two put it in opposite orders, each by more than any stated margin, and it's otherwise too close to tell if one is within that margin. Signs are counted likewise. A percentage is null where the mean size is within the margin. Agreement between methods doesn't show that they're right.", "quantities": [{"quantity": "the lowest relaxed work of separation, in J/m²", "methods_and_checks": ["The work of separation is the energy to part the crystal at a cut, per unit area, and so is the sum of the two new faces' energies. The rigid one moves the two sides apart with no atom relaxed, and the traction is its slope with the opening. r²SCAN relaxed a member in VASP 6.6.1 (a patched build), and any other functional is a single point on its structures, strained to its own lattice but for HSE06 and r²SCAN+rVV10. The main method missed its check against published measurements, most of them taken from abstracts or at second hand: Griffith's toughness was off by 64% (1.3 MPa√m) at the median of 12 measured planes of metallic crystals, and too low in 9, as plastic flow adds to the real one, and the order was right in 60% of the pairs whose measurements differ by over 30%. The plane of lowest toughness was one that is seen to cleave most readily in 36 of 47 crystals."], "members": [{"member": "(0 0 0 1)", "note": "From either of two starts, a single point for PBEsol's value kept under half the moments of the state that it repeats, so it may be another magnetic state's. r²SCAN gave the host's atoms at the faces moments of up to 0.37 μB, though the crystal isn't a magnet. It tends to overstate metals' magnetism.", "r2SCAN": 8.01, "PBEsol": 8.38, "RPBE": 7.35, "r2SCAN+rVV10": 8.55}, {"member": "(1 0 -1 0)", "note": "r²SCAN gave the host's atoms at the faces moments of up to 0.18 μB, though the crystal isn't a magnet. It tends to overstate metals' magnetism. From either of two starts, a single point for PBEsol's value kept under half the moments of the state that it repeats, so it may be another magnetic state's. From either of two starts, a single point for RPBE's value kept under half the moments of the state that it repeats, so it may be another magnetic state's.", "r2SCAN": 7.34, "PBEsol": 7.89, "RPBE": 6.64, "r2SCAN+rVV10": 7.93}, {"member": "(1 0 -1 1)", "r2SCAN": 5.89, "PBEsol": 6.36, "RPBE": 5.31, "r2SCAN+rVV10": 6.44}, {"member": "(1 1 -2 0)", "r2SCAN": 6.64, "PBEsol": 7.16, "RPBE": 6.01, "r2SCAN+rVV10": 7.21}], "agreement": {"margin": 0.03, "all methods": {"on_each_member's_sign": {"agree": 4, "disagree": 0}, "on_each_pair's_order": {"agree": 6, "disagree": 0}}, "PBEsol against r2SCAN": {"on_each_member's_sign": {"agree": 4, "disagree": 0}, "on_each_pair's_order": {"agree": 6, "disagree": 0}, "mean_difference": 0.478, "mean_absolute_difference_as_percent_of_the_mean_size": 6.9, "mean_absolute_difference_in_changes_between_members_as_percent_of_their_mean_size": 8.4}, "RPBE against r2SCAN": {"on_each_member's_sign": {"agree": 4, "disagree": 0}, "on_each_pair's_order": {"agree": 6, "disagree": 0}, "mean_difference": -0.643, "mean_absolute_difference_as_percent_of_the_mean_size": 9.2, "mean_absolute_difference_in_changes_between_members_as_percent_of_their_mean_size": 5.5}, "r2SCAN+rVV10 against r2SCAN": {"on_each_member's_sign": {"agree": 4, "disagree": 0}, "on_each_pair's_order": {"agree": 6, "disagree": 0}, "mean_difference": 0.563, "mean_absolute_difference_as_percent_of_the_mean_size": 8.1, "mean_absolute_difference_in_changes_between_members_as_percent_of_their_mean_size": 2.4}}}, {"quantity": "the rigid work of separation, in J/m²", "methods_and_checks": ["The work of separation is the energy to part the crystal at a cut, per unit area, and so is the sum of the two new faces' energies. The rigid one moves the two sides apart with no atom relaxed, and the traction is its slope with the opening. r²SCAN relaxed a member in VASP 6.6.1 (a patched build), and any other functional is a single point on its structures, strained to its own lattice but for HSE06 and r²SCAN+rVV10. The main method missed its check against published measurements, most of them taken from abstracts or at second hand: Griffith's toughness was off by 64% (1.3 MPa√m) at the median of 12 measured planes of metallic crystals, and too low in 9, as plastic flow adds to the real one, and the order was right in 60% of the pairs whose measurements differ by over 30%. The plane of lowest toughness was one that is seen to cleave most readily in 36 of 47 crystals."], "members": [{"member": "(0 0 0 1)", "note": "From either of two starts, a single point for PBEsol's value kept under half the moments of the state that it repeats, so it may be another magnetic state's. r²SCAN gave the host's atoms at the faces moments of up to 0.37 μB, though the crystal isn't a magnet. It tends to overstate metals' magnetism.", "r2SCAN": 8.25, "PBEsol": 8.59, "RPBE": 7.53, "r2SCAN+rVV10": 8.76}, {"member": "(1 0 -1 0)", "note": "r²SCAN gave the host's atoms at the faces moments of up to 0.18 μB, though the crystal isn't a magnet. It tends to overstate metals' magnetism. From either of two starts, a single point for PBEsol's value kept under half the moments of the state that it repeats, so it may be another magnetic state's. From either of two starts, a single point for RPBE's value kept under half the moments of the state that it repeats, so it may be another magnetic state's.", "r2SCAN": 9.04, "PBEsol": 9.44, "RPBE": 8.25, "r2SCAN+rVV10": 9.57}, {"member": "(1 0 -1 1)", "r2SCAN": 6.34, "PBEsol": 6.78, "RPBE": 5.71, "r2SCAN+rVV10": 6.89}, {"member": "(1 1 -2 0)", "r2SCAN": 7.51, "PBEsol": 7.99, "RPBE": 6.82, "r2SCAN+rVV10": 8.06}], "agreement": {"margin": 0.03, "all methods": {"on_each_member's_sign": {"agree": 4, "disagree": 0}, "on_each_pair's_order": {"agree": 6, "disagree": 0}}, "PBEsol against r2SCAN": {"on_each_member's_sign": {"agree": 4, "disagree": 0}, "on_each_pair's_order": {"agree": 6, "disagree": 0}, "mean_difference": 0.415, "mean_absolute_difference_as_percent_of_the_mean_size": 5.3, "mean_absolute_difference_in_changes_between_members_as_percent_of_their_mean_size": 5.2}, "RPBE against r2SCAN": {"on_each_member's_sign": {"agree": 4, "disagree": 0}, "on_each_pair's_order": {"agree": 6, "disagree": 0}, "mean_difference": -0.707, "mean_absolute_difference_as_percent_of_the_mean_size": 9.1, "mean_absolute_difference_in_changes_between_members_as_percent_of_their_mean_size": 5.8}, "r2SCAN+rVV10 against r2SCAN": {"on_each_member's_sign": {"agree": 4, "disagree": 0}, "on_each_pair's_order": {"agree": 6, "disagree": 0}, "mean_difference": 0.535, "mean_absolute_difference_as_percent_of_the_mean_size": 6.9, "mean_absolute_difference_in_changes_between_members_as_percent_of_their_mean_size": 1.6}}}, {"quantity": "the peak of the rigid traction, in GPa", "methods_and_checks": ["The work of separation is the energy to part the crystal at a cut, per unit area, and so is the sum of the two new faces' energies. The rigid one moves the two sides apart with no atom relaxed, and the traction is its slope with the opening. r²SCAN relaxed a member in VASP 6.6.1 (a patched build), and any other functional is a single point on its structures, strained to its own lattice but for HSE06 and r²SCAN+rVV10. The main method missed its check against published measurements, most of them taken from abstracts or at second hand: Griffith's toughness was off by 64% (1.3 MPa√m) at the median of 12 measured planes of metallic crystals, and too low in 9, as plastic flow adds to the real one, and the order was right in 60% of the pairs whose measurements differ by over 30%. The plane of lowest toughness was one that is seen to cleave most readily in 36 of 47 crystals."], "members": [{"member": "(0 0 0 1)", "note": "From either of two starts, a single point for PBEsol's value kept under half the moments of the state that it repeats, so it may be another magnetic state's. r²SCAN gave the host's atoms at the faces moments of up to 0.37 μB, though the crystal isn't a magnet. It tends to overstate metals' magnetism.", "r2SCAN": 48.3, "PBEsol": 49.6, "RPBE": 44.2, "r2SCAN+rVV10": 49.4}, {"member": "(1 0 -1 0)", "note": "r²SCAN gave the host's atoms at the faces moments of up to 0.18 μB, though the crystal isn't a magnet. It tends to overstate metals' magnetism. From either of two starts, a single point for PBEsol's value kept under half the moments of the state that it repeats, so it may be another magnetic state's. From either of two starts, a single point for RPBE's value kept under half the moments of the state that it repeats, so it may be another magnetic state's.", "r2SCAN": 54.0, "PBEsol": 56.8, "RPBE": 50.8, "r2SCAN+rVV10": 55.1}, {"member": "(1 0 -1 1)", "r2SCAN": 47.9, "PBEsol": 50.4, "RPBE": 44.9, "r2SCAN+rVV10": 49.0}, {"member": "(1 1 -2 0)", "r2SCAN": 56.3, "PBEsol": 58.6, "RPBE": 52.8, "r2SCAN+rVV10": 57.4}], "agreement": {"margin": 0.3, "all methods": {"on_each_member's_sign": {"agree": 4, "disagree": 0}, "on_each_pair's_order": {"agree": 5, "disagree": 1}}, "PBEsol against r2SCAN": {"on_each_member's_sign": {"agree": 4, "disagree": 0}, "on_each_pair's_order": {"agree": 5, "disagree": 1}, "mean_difference": 2.23, "mean_absolute_difference_as_percent_of_the_mean_size": 4.3, "mean_absolute_difference_in_changes_between_members_as_percent_of_their_mean_size": 15.2}, "RPBE against r2SCAN": {"on_each_member's_sign": {"agree": 4, "disagree": 0}, "on_each_pair's_order": {"agree": 5, "disagree": 1}, "mean_difference": -3.45, "mean_absolute_difference_as_percent_of_the_mean_size": 6.7, "mean_absolute_difference_in_changes_between_members_as_percent_of_their_mean_size": 11.7}, "r2SCAN+rVV10 against r2SCAN": {"on_each_member's_sign": {"agree": 4, "disagree": 0}, "on_each_pair's_order": {"agree": 6, "disagree": 0}, "mean_difference": 1.1, "mean_absolute_difference_as_percent_of_the_mean_size": 2.1, "mean_absolute_difference_in_changes_between_members_as_percent_of_their_mean_size": 0.0}}}, {"quantity": "Griffith's toughness at its least, in MPa√m", "methods_and_checks": ["The work of separation is the energy to part the crystal at a cut, per unit area, and so is the sum of the two new faces' energies. The rigid one moves the two sides apart with no atom relaxed, and the traction is its slope with the opening. r²SCAN relaxed a member in VASP 6.6.1 (a patched build), and any other functional is a single point on its structures, strained to its own lattice but for HSE06 and r²SCAN+rVV10. The main method missed its check against published measurements, most of them taken from abstracts or at second hand: Griffith's toughness was off by 64% (1.3 MPa√m) at the median of 12 measured planes of metallic crystals, and too low in 9, as plastic flow adds to the real one, and the order was right in 60% of the pairs whose measurements differ by over 30%. The plane of lowest toughness was one that is seen to cleave most readily in 36 of 47 crystals."], "members": [{"member": "(0 0 0 1)", "note": "From either of two starts, a single point for PBEsol's value kept under half the moments of the state that it repeats, so it may be another magnetic state's. r²SCAN gave the host's atoms at the faces moments of up to 0.37 μB, though the crystal isn't a magnet. It tends to overstate metals' magnetism.", "r2SCAN": 1.97}, {"member": "(1 0 -1 0)", "note": "r²SCAN gave the host's atoms at the faces moments of up to 0.18 μB, though the crystal isn't a magnet. It tends to overstate metals' magnetism. From either of two starts, a single point for PBEsol's value kept under half the moments of the state that it repeats, so it may be another magnetic state's. From either of two starts, a single point for RPBE's value kept under half the moments of the state that it repeats, so it may be another magnetic state's.", "r2SCAN": 2.01}, {"member": "(1 0 -1 1)", "r2SCAN": 1.76}, {"member": "(1 1 -2 0)", "r2SCAN": 1.92}]}]}